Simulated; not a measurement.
{"formula": "Mg2GaSbN4", "space_group": "Pmn2_1", "property": "point defect", "of": {"defect": "Mg vacancy"}, "method": {"name": "HSE06 supercell at one k-point, with the atoms held where r²SCAN left them after a search in PBEsol, and corrected for its size", "program": "VASP 6.6.1, with our DFT code for the band gap and the permittivities, and pydefect 0.10.1 for the correction", "known_error": "This sort of defect wasn't checked systematically, but donors' levels deeper than 0.1 eV were 0.3 eV from measured ones on average, and anion vacancies' 0.5 eV; it binds localised holes less deeply than our study in r²SCAN, by up to 2 eV in the widest gaps."}, "notes": ["Charges from +4 to −2 were calculated, in a supercell of 64 atoms whose images lie 10.3 Å apart. There, at one mean-value k-point, away from Γ, VASP relaxed 51 defect structures with PBEsol, and then, with r²SCAN, the best at each charge that the defect held. A relaxation stops, often at its first step in the second functional, once it is predicted to gain under 4 meV more in the first or 8 meV in the second, and that gain is counted. One that runs out of steps may have up to 50 meV left. The size correction (after Kumagai and Oba) uses a static permittivity of 7.9 to 9.8 by axis.", "At a charge of 0 or above, the vacancy's holes can bond the anions around it in many ways. So further starting structures brought those anions together, or moved one towards the empty site. The most promising new structures, if any, were also relaxed in r²SCAN, and count where it finds them clearly lower. A still lower one isn't ruled out.", "Only the nearest neighbours are listed, so longer bonds may be left out.", "The remaining notes are on the crystal's structure and ground state.", "The gap in r²SCAN is typically 20 to 30% too narrow, by our tests."], "caution": "Some of these results are doubtful; see the notes after them.", "values": {"host_band_gap_eV": 2.64, "stable_charges": [2, -1, -2], "further_charges_may_be_stable": true, "transition_levels": [{"charges": "+2/-1", "above_valence_band_eV": 1.44, "below_conduction_band_eV": 1.2}, {"charges": "-1/-2", "above_valence_band_eV": 1.79, "below_conduction_band_eV": 0.85}]}, "structure": {"cell": {"a": 6.55, "b": 5.872, "c": 5.34}, "sites": [["Mg", "4b", 0.2497, 0.1658, 0], ["Ga", "2a", 0, 0.3377, 0.4949], ["Sb", "2a", 0, 0.6579, 0.9945], ["N", "2a", 0, 0.3436, 0.1298], ["N", "2a", 0, 0.6499, 0.6212], ["N", "4b", 0.2482, 0.1757, 0.6063]], "relaxed_in": "r²SCAN", "starting_structure": "a calculated one from the Alexandria database"}, "ground_state": {"method": "r²SCAN", "program": "our DFT code", "energy_above_hull_meV_per_atom": null, "magnetic_order": "none"}, "notes_on_the_results": {"notes": ["VASP then ran HSE06 on eight of the defect's structures and on the perfect cell, with the atoms held. Those are the states that were stable in r²SCAN or might become so, and the hybrid hasn't tested any other charge. The valence-band top is the perfect cell's highest level, moved by r²SCAN's step from its k-point to the true top, and the gap of 2.6 eV is HSE06's by our DFT code. These values leave out spin–orbit coupling, which hardly changes the ground state's gap.", "The study in r²SCAN has these doubts. At a charge of +4, but for the move of the valence-band top to HSE06's, holes are bound hardly more deeply than in the perfect crystal, if at all, and may lie on the host. So that charge isn't counted. With the Fermi level at the valence-band top, Ga on Mg's site and a distant vacancy of Ga together may cost less, so there this vacancy may turn into such a pair. By this method a hole also traps itself in the perfect crystal, by perhaps 0.15 eV, so no more than the rest of its depth binds it to the defect. Whether a charge more positive than +2 is stable isn't known, since that turns on an energy that this method can't give. The hybrid ran only on its structures, so a level beside a charge of +4 isn't settled here either.", "A hybrid can put a charge's structures and spins in another order than r²SCAN does, and tends to favour bonds between anions. So any other one that r²SCAN had relaxed was to be repeated too, if by r²SCAN's differences of energy it would come within 0.2 eV of being stable in HSE06, or within 0.8 eV where it has more such bonds than r²SCAN's choice. That added one run, at a charge of 0, but that changes none of the stable states.", "As the Fermi level rises through the gap, the defect's charge goes from +2 to −1, then −2. (+2/−1) lies 1.44 eV above the valence-band top and 1.20 eV below the conduction-band bottom. It takes more than one electron at once (negative U), and there the charge +1 lies 0.45 eV higher and 0 lies 0.22 eV higher. (−1/−2) lies 1.79 eV above the valence-band top and 0.85 eV below the conduction-band bottom.", "Counting from the valence-band top, the study from r²SCAN's energies, in the same gap, has (+4/+2) at 0.01 eV; (+2/−1) unsettled at 1.31 eV; (−1/−2) at 1.92 eV. That study's energy at a charge of −1 isn't plain r²SCAN's, whose self-interaction tends to spread a carrier. The trapped hole's energy is taken from its orbital, as calculated in the same structure without that carrier. Not all of that study's levels are settled.", "At a charge of −2, its 4 nearest N (at first 2.06 to 2.10 Å away) move about 0.15 Å outwards. At a charge of −1, with one unpaired electron and 69% of the atoms' spin on one N, its 4 nearest N (at first 2.06 to 2.10 Å away) move by up to 0.2 Å outwards. At a charge of +2, one N atom nearby moves 2.4 Å, into the empty site, and then has 2 N at 1.27 to 1.41 Å, while one other N atom moves 2.1 Å towards the site, and 4 atoms have between them formed 3 N–N bonds of 1.27 to 1.42 Å.", "At a charge of +1, HSE06 leaves a force of 2.1 eV/Å, net of any in the perfect cell, on an atom of a localised state that misses being stable by 0.45 eV, so that state might gain up to some tenths of an eV by relaxing. With self-interaction taken out, the study in r²SCAN traps a hole 1.92 eV from the valence-band top, at a charge of −1. Methods can differ by half an eV or more on such a carrier, even on one structure.", "HSE06 often makes so wide a gap too narrow, by a few tenths of an eV or, in the widest, by over 2 eV, so levels may lie further from one edge or both than is given, and one just inside the true gap may be missed.", "Separate calculations, on this crystal or similar ones, suggest that, at a charge of +4, +3, +2 or +1, the vacancy may have a lower structure than this search found. So a level may be off by some tenths of an eV. The values and notes are for the structures that were found, which may persist behind a barrier that wasn't calculated."]}, "run_times": {"this_property": ["Our DFT code, r²SCAN single point (16 atoms, 48 k-points): 5 s on 4 vCPUs (AMD EPYC 9R45).", "Our DFT code, HSE06 single point with band energies (16 atoms, 54 k-points, bands at 2 k-points): 60 s on 16 vCPUs (AMD EPYC).", "Our DFT code, r²SCAN single point with band energies (16 atoms, 108 k-points, bands at 4 k-points): 16 s on 4 vCPUs (AMD EPYC).", "Our DFT code, r²SCAN DFPT Γ-point phonons, permittivity and Born charges with their ground state (16 atoms, 72 k-points, 336-point k-mesh for the density and further k-points of its own for the field's response): 1.8 min on 16 vCPUs (AMD EPYC).", "pydefect, finite-size charge corrections, 62 runs: 2 to 4 s each on 4 vCPUs, summing to 2.2 min.", "Its runs, timed or not, include those on the perfect crystal, and the semilocal search for the defect's structures."]}}